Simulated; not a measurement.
{"conductor": "PdSi (MnP type)", "space_group": "Pnma (62)", "shape": "a free-standing (010) film", "atoms_in_the_bare_cut's_repeat": "Pd10Si10", "nominal_thickness_nm_at_r²SCAN's_lattice": 0.86, "series": ["The (010) films of PdSi (MnP type)"], "about": "The ballistic conductance counts the channels that are open along the current, with the atoms at rest. It's the most that this perfect periodic structure could pass, with ideal contacts, and isn't a resistivity: a real line conducts far less once it's longer than a mean free path, and roughness can scatter its surface's states most.", "method": "Plane-wave PAW DFT in VASP, in r²SCAN, PBEsol, RPBE and PBEsol+SOC, at 450 eV, with the datasets Si and Pd, about 15 Å of vacuum and no dipole correction. The structure is r²SCAN's, and in PBEsol and RPBE it's scaled evenly to that method's own bulk volume, without being relaxed again. PBEsol+SOC adds spin–orbit coupling to PBEsol's converged potential, without further self-consistency. The self-consistent run, which gives the work function, has a Gaussian smearing of 0.06 eV, and k-points that span 60 Å or more. In its fixed potential we took the bands and their slopes at 72 k-points in r²SCAN. Our own script then continued each level linearly across its cell of that mesh, found the chemical potential at 300 K, and averaged the number of open channels over the electrons' energies. The bulk's values are calculated likewise, along the same direction. The nominal thickness is that of a layer that holds the conductor's atoms at the bulk's mean volume for an atom. The excess energy is at 0 K, over as much of the bulk crystal as its atoms make. 1 fΩ m² is 10⁻¹⁵ Ω m², and one quantum is 77.5 µS.", "structure_found_by": "It's a flat cut through the crystal. It keeps r²SCAN's bulk lattice along its plane, in the shortest repeat. PBEsol relaxed all its atoms, both as cut and from a shaken start with no symmetry. The shaken one ended no lower, to within 7 meV, so r²SCAN then relaxed the other. Longer repeats and other packings weren't searched, so it needn't be the lowest form, and a real film might reconstruct or break up. r²SCAN's relaxation has 0.1 eV of smearing, and k-points that span 40 Å or more. With those it also tried a start with parallel moments and one with mixed signs. No moment of 0.1 μB stayed that lowers the cell by 3 meV, so the final runs start with no spin.", "tests": "Our sums gave free electrons' exact conductance within 1% in one, two and three dimensions, but they can miscount at a node or a small gap, usually upwards, unless the mesh there is very fine. Several metals' bulk conductances are within about 1% of those that a second code, our DFT code, gave by another method, and CoSi's and CuAl2's within 3%. A finer mesh moved most tested bulks' by at most about 1%. In seven films, of Cu, Ru, Mo, NiAl, MoP, CoSi and NbAs, a cutoff of 600 eV, 5 Å more vacuum, denser k-points or a finer mesh for the bands moved r²SCAN's conductance by at most 1.1%, its excess energy by 0.4% and its work function by 0.03 eV (0.7%). ", "lab_check": "The conductance hasn't been checked against measurements. The work functions missed our check, on 24 clean faces of ten elements, in films of 1.5 nm or more, against Derry, Kern and Worth's recommended values (as arXiv:1902.07811 quotes them). On average r²SCAN's were 0.28 eV (5.9%) off, PBEsol's 0.20 eV (4.2%) and RPBE's 0.41 eV (8.7%), mostly too low, where our mark was 5%. Their changes between faces were 38 to 43% off, against a mark of 35%, though about 89% had the right sign.", "results": {"r²SCAN": {"ballistic_conductance_along": {"[100]": {"in_quanta_of_2e2_over_h_per_nm_of_width": 5.58, "per_area_of_the_cross_section_per_fOhm_m2": 0.501, "the_bulk's_per_fOhm_m2": 0.605, "over_the_bulk's": 0.828, "quanta_with_the_chemical_potential_shifted_by_eV": {"-0.2": 5.87, "-0.1": 6.05, "+0.1": 4.97, "+0.2": 4.25}}, "[001]": {"in_quanta_of_2e2_over_h_per_nm_of_width": 4.02, "per_area_of_the_cross_section_per_fOhm_m2": 0.362, "the_bulk's_per_fOhm_m2": 0.457, "over_the_bulk's": 0.791, "quanta_with_the_chemical_potential_shifted_by_eV": {"-0.2": 3.81, "-0.1": 3.98, "+0.1": 4.08, "+0.2": 3.82}}}, "density_of_states_at_the_chemical_potential_per_eV_and_atom_of_the_conductor": 0.429, "the_bulk's_density_of_states": 0.25, "work_function_eV": 4.71, "excess_energy_eV_per_atom": 0.312, "excess_energy_per_nominal_surface_J_m2": 1.46}, "PBEsol": {"lengths_scaled_by": 0.9943, "ballistic_conductance_along": {"[100]": {"in_quanta_of_2e2_over_h_per_nm_of_width": 5.55, "per_area_of_the_cross_section_per_fOhm_m2": 0.502, "the_bulk's_per_fOhm_m2": 0.604, "over_the_bulk's": 0.83, "quanta_with_the_chemical_potential_shifted_by_eV": {"-0.2": 5.95, "-0.1": 6.08, "+0.1": 5.1, "+0.2": 4.22}}, "[001]": {"in_quanta_of_2e2_over_h_per_nm_of_width": 4.1, "per_area_of_the_cross_section_per_fOhm_m2": 0.37, "the_bulk's_per_fOhm_m2": 0.463, "over_the_bulk's": 0.799, "quanta_with_the_chemical_potential_shifted_by_eV": {"-0.2": 3.93, "-0.1": 3.93, "+0.1": 4.12, "+0.2": 3.76}}}, "density_of_states_at_the_chemical_potential_per_eV_and_atom_of_the_conductor": 0.432, "the_bulk's_density_of_states": 0.26, "work_function_eV": 4.74, "excess_energy_eV_per_atom": 0.34, "excess_energy_per_nominal_surface_J_m2": 1.61}, "RPBE": {"lengths_scaled_by": 1.0116, "ballistic_conductance_along": {"[100]": {"in_quanta_of_2e2_over_h_per_nm_of_width": 5.39, "per_area_of_the_cross_section_per_fOhm_m2": 0.479, "the_bulk's_per_fOhm_m2": 0.581, "over_the_bulk's": 0.824, "quanta_with_the_chemical_potential_shifted_by_eV": {"-0.2": 5.82, "-0.1": 5.91, "+0.1": 5.01, "+0.2": 4.06}}, "[001]": {"in_quanta_of_2e2_over_h_per_nm_of_width": 3.97, "per_area_of_the_cross_section_per_fOhm_m2": 0.353, "the_bulk's_per_fOhm_m2": 0.442, "over_the_bulk's": 0.799, "quanta_with_the_chemical_potential_shifted_by_eV": {"-0.2": 3.71, "-0.1": 3.9, "+0.1": 4.15, "+0.2": 3.63}}}, "density_of_states_at_the_chemical_potential_per_eV_and_atom_of_the_conductor": 0.462, "the_bulk's_density_of_states": 0.273, "work_function_eV": 4.54, "excess_energy_eV_per_atom": 0.25, "excess_energy_per_nominal_surface_J_m2": 1.14}, "PBEsol+SOC": {"lengths_scaled_by": 0.9943, "ballistic_conductance_along": {"[100]": {"in_quanta_of_2e2_over_h_per_nm_of_width": 5.25, "per_area_of_the_cross_section_per_fOhm_m2": 0.474, "the_bulk's_per_fOhm_m2": 0.601, "over_the_bulk's": 0.789, "quanta_with_the_chemical_potential_shifted_by_eV": {"-0.2": 5.74, "-0.1": 5.6, "+0.1": 4.93, "+0.2": 4.18}}, "[001]": {"in_quanta_of_2e2_over_h_per_nm_of_width": 3.77, "per_area_of_the_cross_section_per_fOhm_m2": 0.34, "the_bulk's_per_fOhm_m2": 0.462, "over_the_bulk's": 0.737, "quanta_with_the_chemical_potential_shifted_by_eV": {"-0.2": 3.8, "-0.1": 3.66, "+0.1": 3.94, "+0.2": 3.68}}}, "density_of_states_at_the_chemical_potential_per_eV_and_atom_of_the_conductor": 0.432, "the_bulk's_density_of_states": 0.261}}, "agreement_on_the_conductance_per_area": {"[100]": {"range_across_methods_as_percent_of_their_mean": 6, "it_is": "below the bulk's in every method"}, "[001]": {"range_across_methods_as_percent_of_their_mean": 8, "it_is": "below the bulk's in every method"}}, "inside_the_film": {"about": "In r²SCAN. The shares of the conductance along [100] weigh each state by its projections on the atoms' spheres, which favour d orbitals.", "layers": 5, "spacings_of_the_top_layers_in_the_bulk_and_here_A": [[1.725, 1.563], [1.725, 1.72], [1.725, 1.72]], "percent_of_the_conductance_by_layer_from_the_top": [["Pd2Si2", 24.3], ["Pd2Si2", 18.0], ["Pd2Si2", 15.4], ["Pd2Si2", 18.0], ["Pd2Si2", 24.3]]}, "structure_in_r²SCAN": {"repeat_A": [[5.5894, 0.0, 0.0], [0.0, 6.1375, 0.0]], "currents'_directions": {"[100]": [1.0, 0.0, 0.0], "[001]": [0.0, -1.0, 0.0]}, "atoms_A": [["Pd", 2.844, -1.906, 7.703], ["Pd", 5.638, -1.163, 7.703], ["Si", 3.776, 0.325, 7.631], ["Si", 0.981, -3.393, 7.631], ["Pd", 2.775, 1.873, 9.265], ["Pd", 5.57, 1.196, 9.265], ["Si", 1.791, -0.423, 9.195], ["Si", 4.585, -2.646, 9.195], ["Pd", 2.804, -1.875, 10.95], ["Pd", 5.599, -1.194, 10.95], ["Si", 3.772, 0.416, 10.95], ["Si", 0.978, -3.485, 10.95], ["Pd", 2.775, 1.873, 12.635], ["Pd", 5.57, 1.196, 12.635], ["Si", 1.791, -0.423, 12.705], ["Si", 4.585, -2.646, 12.705], ["Pd", 2.844, -1.906, 14.197], ["Pd", 5.638, -1.163, 14.197], ["Si", 3.776, 0.325, 14.269], ["Si", 0.981, -3.393, 14.269]]}, "run_times": ["r²SCAN relaxation of a bulk crystal, in VASP, 2 runs (8 atoms): 133 to 293 s each on 16 vCPUs (AMD EPYC).", "r²SCAN bands of a bulk crystal, in VASP (8 atoms): 978 s on 32 vCPUs (AMD EPYC).", "PBEsol relaxation of a bulk crystal, in VASP, 2 runs (8 atoms): 43 to 218 s each on 16 vCPUs (Intel Xeon).", "PBEsol bands of a bulk crystal, in VASP (8 atoms): 445 s on 32 vCPUs (AMD EPYC).", "RPBE relaxation of a bulk crystal, in VASP, 2 runs (8 atoms): 90 to 262 s each on 16 vCPUs (AMD EPYC, Intel Xeon).", "RPBE bands of a bulk crystal, in VASP (8 atoms): 380 s on 32 vCPUs (AMD EPYC).", "PBEsol bands with spin–orbit coupling of a bulk crystal, in VASP (8 atoms): 1,431 s on 32 vCPUs (AMD EPYC).", "PBEsol relaxation of a film, in VASP, 2 runs (20 atoms): 279 to 389 s each on 32 vCPUs (AMD EPYC).", "r²SCAN relaxation of a film, in VASP (20 atoms): 555 s on 32 vCPUs (Intel Xeon).", "r²SCAN single point of a film, in VASP, 2 runs (20 atoms): 527 to 738 s each on 32 vCPUs (AMD EPYC).", "r²SCAN bands of a film, in VASP (20 atoms): 955 s on 32 vCPUs (AMD EPYC).", "r²SCAN single point of a bulk crystal, in VASP (8 atoms): 661 s on 16 vCPUs (AMD EPYC).", "PBEsol bands of a film, in VASP (20 atoms): 524 s on 32 vCPUs (AMD EPYC).", "PBEsol single point of a bulk crystal, in VASP (8 atoms): 133 s on 16 vCPUs (AMD EPYC).", "RPBE bands of a film, in VASP (20 atoms): 403 s on 32 vCPUs (AMD EPYC).", "RPBE single point of a bulk crystal, in VASP (8 atoms): 203 s on 16 vCPUs (Intel Xeon).", "PBEsol bands with spin–orbit coupling of a film, in VASP (20 atoms): 2,014 s on 32 vCPUs (AMD EPYC)."]}